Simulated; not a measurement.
{"material": "amorphous Si₆₈Al₂₆Sc₆ oxynitride with 35% N", "family": "silicate, aluminate and oxynitride glasses", "design": {"Al": 26, "Mg": 0, "Sr": 0, "La": 0, "Y": 0, "Sc": 6, "Ta": 0, "Ti": 0, "nitrogen": 35}, "nominal_atomic_percent": {"Si": 26.5, "Al": 10.13, "Sc": 2.34, "O": 39.67, "N": 21.36}, "method": "A learned potential (a NEP fitted to r²SCAN) cooled 16 melts of about 400 atoms from 3997 K at 7 K/ps in LAMMPS. Anions were kept from pairing in the melts, and any percentage of N in the name is of the anions. The densities and neighbours are the potential's, at 300 K, over the 16 that stayed amorphous. The mean coordination counts the anions around a cation, which lie within 2.4 Å of Al, 2.75 Å of Sc and 2.1 Å of Si, or 0.1 Å more for nitrogen. The neighbours are counted in the same way. The rest are means over small cells, which the potential quenched faster. r²SCAN in the DFT code relaxed the atoms without spin, in a cell whose volume the potential had set, and HSE06 was run on the result. A gap lies between a cell's highest filled and lowest empty levels at Γ, so tail and defect states count. The formation energy is from the elements' crystals and O₂ and N₂ molecules, with no correction. The quench is many orders of magnitude faster than any real melt's, and the glass has no hydrogen or pores, so a deposited film may be denser or lighter. This composition may crystallise, unmix or lose nitrogen when it is really melted.", "check_against_measurements": {"summary": "This method's density was compared with 56 measurements on bulk silicate, aluminate and oxynitride glasses, of which 23 were new after the potential's last refit. It was 4% low on average and 11% low at worst, in the only glass with Ta, and a change between two glasses was off by 3.7% (root mean square). Only one glass had Ti, and every one with nitrogen also had Mg, Sr, Sc, Y or La. The number density is the same quantity over the known mean mass, so it has the same errors. No deposited film was compared, and nor was any gap, formation energy or coordination number.", "properties": {"density": {"bar": "met", "least_change_taken_as_resolved": "8%"}, "number density": {"bar": "met", "least_change_taken_as_resolved": "8%"}}}, "density_g_per_cm3": {"mean": 2.753, "standard_error": 0.009}, "atoms_per_nm3": {"mean": 80.619, "standard_error": 0.27}, "mean_coordination": {"mean": 4.136, "standard_error": 0.007}, "formation_energy_ev_per_atom": {"mean": -2.272, "standard_error": 0.012}, "r2scan_gap_ev": {"mean": 3.017, "standard_error": 0.203}, "hse06_gap_ev": {"mean": 4.137, "standard_error": 0.175}, "each_glass_density_g_per_cm3": [2.806, 2.817, 2.697, 2.733, 2.722, 2.735, 2.742, 2.759, 2.748, 2.731, 2.758, 2.764, 2.761, 2.695, 2.824, 2.755], "neighbours": {"Al": {"O": {"number": 2.764, "distance_angstrom": 1.823}, "N": {"number": 1.422, "distance_angstrom": 1.892}}, "Sc": {"O": {"number": 3.691, "distance_angstrom": 2.185}, "N": {"number": 1.738, "distance_angstrom": 2.271}}, "Si": {"O": {"number": 2.166, "distance_angstrom": 1.648}, "N": {"number": 1.837, "distance_angstrom": 1.73}}}, "small_cells": {"asked": 6, "relaxed": 6, "with_hse06": 6, "whose_relaxation_ended_early": 0, "with_crystalline_order": 0}, "run_times": ["a learned potential's quench at 7 K/ps in LAMMPS, 4 melts to a run, 4 runs (398 to 403 atoms): 3,384 to 3,485 s each on 4 vCPUs (AMD EPYC).", "a learned potential's quench of 6 small cells in LAMMPS (82 atoms): 400 s on 4 vCPUs (AMD EPYC).", "r²SCAN relaxation, 6 runs (77 to 82 atoms): 23 to 43 s each on 16 vCPUs (Intel Xeon).", "r²SCAN single point, 6 runs (77 to 82 atoms): 6 to 11 s each on 16 vCPUs (Intel Xeon).", "HSE06 single point, 6 runs (77 to 82 atoms): 17 to 23 s each on 16 vCPUs (Intel Xeon)."]}